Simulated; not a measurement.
{"formula": "Am(SO4)(OH)", "space_group": "P2_1/c", "property": "a calculation that gave no result", "of": {"calculation": "Bader's analysis"}, "method": {"name": "Bader's analysis, for the crystal as relaxed in r²SCAN", "program": "dft"}, "notes": ["The remaining notes are on the crystal's structure and ground state.", "Nearly all the compounds of Am from which the hull is built are copies of like elements' compounds, so a missing competing phase is likelier than usual.", "A partly filled 5f shell has several states in r²SCAN, and a calculation can end in one that is up to 0.1 eV per atom above the lowest, with another gap and another ranking of the magnetic orders. In our tests against measurement, r²SCAN bound trivalent americium too weakly, by about 0.8 eV for each Am atom, and tetravalent by 0.4. So it can make americium divalent where it really isn't.", "The ground state's moments on americium are the spins alone, without the orbital moments that spin–orbit coupling brings. In trivalent americium, the usual kind, the orbital moment cancels the spin, so americium may really have no moment.", "r²SCAN puts the filled 5f levels of americium too high and the empty ones too low, so the real gap may be much wider than r²SCAN's, as it was by 1.5 to 2 eV in our tests of three dioxides.", "The ground state's two gaps alone don't show whether spin–orbit coupling has inverted the bands.", "With spin–orbit coupling a gap in r²SCAN is usually too narrow, unless the bands are inverted, so it needn't be nearer the real one than the gap without.", "r²SCAN can choose the wrong magnetic order, or give one to a crystal that really has none."], "caution": "The crystal's structure or ground state is in some doubt; see the notes after the results.", "structure": {"cell": {"a": 4.499, "b": 12.495, "c": 7.024, "beta": 111.27}, "sites": [["Am", "4e", 0.1614, 0.0651, 0.3027], ["H", "4e", 0.201, 0.6526, 0.9666], ["S", "4e", 0.4071, 0.1454, 0.8895], ["O", "4e", 0.1986, 0.0685, 0.9498], ["O", "4e", 0.2309, 0.2458, 0.8219], ["O", "4e", 0.2242, 0.5839, 0.0351], ["O", "4e", 0.3027, 0.665, 0.4333], ["O", "4e", 0.4771, 0.0973, 0.7186]], "relaxed_in": "r²SCAN", "starting_structure": "a guess, made by putting other elements into another crystal's structure, with its cell estimated from like compounds, by learned potentials and a fit to DFT's volumes"}, "ground_state": {"method": "r²SCAN", "program": "dft", "energy_above_hull_meV_per_atom": 0, "magnetic_order": "ferromagnetic", "kind_of_order_is_decided_in_this_method": false}, "notes_on_the_results": {"notes": ["The DFT code has no result, since this run didn't finish.", "The remaining notes are on the crystal's structure and ground state.", "The magnetic order is undecided, since the lowest states are too close to rank with confidence.", "The gap depends on the order: in r²SCAN and on the same k-points, another state, with opposed spins and no net moment, has a gap that is 0.13 eV wider."]}, "run_times": {"this_calculation": ["r²SCAN single point with Bader charges, stopped by an error, 3 runs (32 atoms, 96 k-points, spin-polarised): 3.1 to 7.6 min each on 16 vCPUs (Intel Xeon), summing to 14 min."]}}